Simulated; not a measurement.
{"formula": "Y2Rh2Al", "space_group": "Immm", "property": "optical response and colour of a metal", "method": {"name": "r²SCAN", "program": "dft", "known_error": "In our tests on 21 metals, its reflectance near 633 nm missed the measured one by 4 percentage points in the median, but by 19 to 28 in copper, TiN and AuAl₂, and in an earlier test by 38 in VN."}, "notes": ["The spectrum is that of independent particles, without local fields or spin–orbit coupling. The free electrons' damping isn't calculated, but taken as 0.1 eV. The transitions between bands are smeared by 0.1 eV, and their lifetimes, which would smooth peaks and dips, are left out.", "A reflectance is a flat surface's at normal incidence, and the colour is that of its mirror reflection in daylight. They and ε are means over polarisations. The film is free-standing and has that mean ε, and the sunlight is AM1.5G. The sphere is far smaller than the wavelength, and a value for a range is a mean over photon energy. The dip is the lowest clear local minimum from 390 to 750 nm, and its place is only rough.", "The lowest plasmon is taken as the first energy at which ε₁ rises through zero with an ε₂ under 2, or under 5 if that zero is sharp. The strongest peak of energy loss can lie far higher. Over 8 eV ε₁ often grazes zero, so the plasmon can be many eV wide, and another zero could have counted. Its energy hasn't been tested against measurement."], "values": {"unscreened_plasma_energy_of_free_electrons_eV": 3.72, "least_unscreened_plasma_energy_over_polarisations_eV": 2.56, "polarisation_of_plasmon_and_onset": "along a", "lowest_plasmon_eV": 12.8, "interband_onset_eV": null, "reflectance_percent": {"450 nm": 45, "550 nm": 45, "633 nm": 52, "650 nm": 52}, "permittivity_at_633_nm": {"ε1": 1.5, "ε2": 15}, "dip_in_reflectance": {"wavelength_nm": 500, "reflectance_percent": 42}, "interband_ε2": {"0.5 eV": 68, "0.75 eV": 49, "1 eV": 29, "1.25 eV": 19, "1.5 eV": 15, "2 eV": 15, "3 eV": 17, "5 eV": 7.0}, "colour_CIELAB": {"L*": 74, "a*": 6, "b*": 1, "C*": 6}, "sunlight_absorbed_by_an_opaque_piece_percent": 44, "daylight_through_a_10_nm_film_percent": 33, "width_of_hyperbolic_range_eV": 0.0, "absorption_of_a_small_sphere_in_water_um2_per_um3": {"400 to 700 nm": 16, "700 to 1350 nm": 6.1}, "mean_interband_ε2_from_800_to_2500_nm": 33}, "structure": {"cell": {"a": 4.086, "b": 5.827, "c": 8.434}, "sites": [["Y", "4i", 0, 0, 0.3008], ["Rh", "4g", 0, 0.2548, 0], ["Al", "2b", 0, 0.5, 0.5]], "relaxed_in": "r²SCAN", "starting_structure": "a calculated one, made by putting other elements into a structure from the Materials Project or the Crystallography Open Database and relaxing it with the learned potential PET-OMat"}, "ground_state": {"method": "r²SCAN", "program": "dft", "energy_above_hull_meV_per_atom": 0, "magnetic_order": "none"}, "notes_on_the_results": {"notes": ["The free electrons' plasma energy is 3.72 eV (5.1 along a, 2.6 along b and 2.9 along c). The plasmon is given for light polarised along a, where the crystal conducts best. That polarisation's ε₁ first rises through zero at 2.45 eV, but with an ε₂ of 9.0 that is too damped to count as a plasmon. The lowest zero that is sharp, or has little loss, is the plasmon at 12.80 eV.", "Up to 8 eV, the mean ε₂ of the transitions between bands has a local peak of 17 at 3.0 eV. For light polarised along a, the ε₂ of the transitions between bands is already over 1 at 0.3 eV, the lowest energy that is looked at, so no onset is given. A clear window, in which it stays under 1 just above the plasmon, is looked for only where the plasmon lies under 5 eV.", "At 633 nm, by axis, ε is −7.6 + 9.0i along a, 8.2 + 24i along b and 3.9 + 12i along c. Depending on the polarisation, it reflects 63% along a, 52% along b and 40% along c, a contrast of 23 points.", "The absorption of a small sphere of it in water has no strong, clear peak between 0.5 and 5 eV, but rises to 71 μm² per μm³ by 5 eV. The sphere's plasmon needs ε₁ near −3.5 and a small ε₂.", "From 1.02 eV to 2.45 eV, ε₁ is negative for one polarisation and positive for another, and that is the widest of several such stretches. But to count as hyperbolic it has to be larger in size than ε₂ in both, and no such range is 0.05 eV wide. Within that stretch it comes nearest at 1.32 eV, where ε is −27 + 20i along a, 11 + 17i along b and −6.6 + 16i along c."]}, "run_times": {"this_property": ["r²SCAN single point with independent-particle optics (5 atoms, 576 k-points, 50 empty bands): 6.8 min on 4 vCPUs (AMD EPYC)."]}}